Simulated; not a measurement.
{"formula": "Rh4Pt5Zn", "space_group": "P4/mmm", "property": "electric field gradients and quadrupole couplings", "method": {"name": "r²SCAN", "program": "dft", "known_error": "These runs use the DFT code's usual PAW data, as the ground state did."}, "notes": ["The gradients are for atoms at rest. Vzz is the tensor's principal value of largest size. A coupling is the size of eQVzz/h, for the isotope's tabulated quadrupole moment Q (Stone, IAEA, INDC(NDS)-0833, 2021). A site's number counts its element's sites in the structure's order.", "Spin–orbit coupling is left out, which can move the gradients at and beside Pt. In our tests it moved some heavy elements' by next to nothing, and Bi's in Bi₂Se₃ by over half.", "The gradients are those of the magnetic state, whose order, uneven filling of the orbitals or slight distortion can give a site a gradient or an asymmetry that the structure's symmetry forbids. Where it makes a site's atoms differ, the largest is given. An NQR line leaves out the hyperfine field of that order, which would split it.", "The remaining notes are on the crystal's structure and ground state.", "The magnetic orders were compared without spin–orbit coupling, which is strong on Rh, and can change which is lowest.", "r²SCAN can give a metal moments that are too large, or that the real one lacks, and can choose the wrong order."], "caution": "Some of these results are doubtful; see the notes after them.", "values": {"sites": {"Rh1": {"Vzz_1e21_V_per_m2": null}, "Rh2": {"Vzz_1e21_V_per_m2": -1.27, "asymmetry": 0.0}, "Pt1": {"Vzz_1e21_V_per_m2": 0.24, "asymmetry": 0.0, "Vzz_axis": "along c"}, "Pt2": {"Vzz_1e21_V_per_m2": 0.71, "asymmetry": 0.0, "Vzz_axis": "along c"}, "Pt3": {"Vzz_1e21_V_per_m2": 7.68, "asymmetry": 0.0, "Vzz_axis": "along c"}, "Zn": {"Vzz_1e21_V_per_m2": -3.17, "asymmetry": 0.0, "isotope": "67Zn", "quadrupole_coupling_size_MHz": 9.35, "highest_NQR_line_MHz": 2.81}}}, "structure": {"cell": {"a": 2.747, "c": 19.186}, "sites": [["Rh", "2g", 0, 0, 0.1008], ["Rh", "2g", 0, 0, 0.3012], ["Pt", "1c", 0.5, 0.5, 0], ["Pt", "2h", 0.5, 0.5, 0.2011], ["Pt", "2h", 0.5, 0.5, 0.4038], ["Zn", "1b", 0, 0, 0.5]], "relaxed_in": "r²SCAN", "starting_structure": "a calculated one from the Alexandria database"}, "ground_state": {"method": "r²SCAN", "program": "dft", "energy_above_hull_meV_per_atom": 32, "magnetic_order": "antiferromagnetic", "kind_of_order_is_decided_in_this_method": false}, "notes_on_the_results": {"notes": ["In 10²¹ V/m², Vzz comes out as −0.09 (asymmetry 0.00) at Rh1. That isn't given as a value, since it changes much with the k-points.", "At Pt1, a coarser mesh of k-points changes the gradient by 9%.", "At Pt2, a coarser mesh of k-points changes the gradient by 13%.", "By Löwdin's projections in the DFT code, Pt1's d orbitals hold 8.86 electrons, and dxy + dx²−y² − (dxz + dyz)/2 − dz² is −0.02, with z along the axis of Vzz; Pt2's d orbitals hold 8.86 electrons, and dxy + dx²−y² − (dxz + dyz)/2 − dz² is 0.00, with z along the axis of Vzz; Pt3's d orbitals hold 9.09 electrons, and dxy + dx²−y² − (dxz + dyz)/2 − dz² is −0.10, with z along the axis of Vzz. These counts move charge from anions to cations, so they compare only between sites with like neighbours, and to about 0.03 electron. A positive imbalance makes Vzz more positive, but uneven p orbitals, which aren't counted, often outweigh it.", "The gradient at Pt1, Pt2 and Pt3 is what is left of large parts that cancel.", "At Rh2 and Zn, a coarser mesh of k-points may change the gradient by up to a quarter, or by 0.04 × 10²¹ V/m² where it is small.", "We haven't compared a gradient at Pt1, Pt2 and Pt3 with measurement, so the known error doesn't cover it."]}, "run_times": {"this_property": ["r²SCAN single point with electric field gradients (10 atoms, 2,646 k-points, spin-polarised): 2.3 min on 16 vCPUs (Intel Xeon).", "r²SCAN single point with electric field gradients on a coarser k-mesh as a check (10 atoms, 1,296 k-points, spin-polarised): 5.8 min on 4 vCPUs (Intel Xeon).", "r²SCAN single point (10 atoms, 676 k-points, spin-polarised): 1.9 min on 16 vCPUs (Intel Xeon).", "Together these used 90 vCPU-minutes."]}}